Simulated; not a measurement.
{"formula": "CaCu2Ge", "space_group": "P6_3/mmc", "property": "band gap", "method": {"name": "HSE06, without phonons or spin–orbit coupling", "program": "dft", "known_error": "In our tests HSE06 closed several narrow gaps, of up to 0.3 eV, and an optical one of 0.75 eV. A zero can also be false where the real crystal has a lower symmetry."}, "values": {"band_gap_eV": 0.0}, "structure": {"cell": {"a": 4.151, "c": 9.857}, "sites": [["Ca", "2c", "1/3", "2/3", 0.25], ["Cu", "4f", "1/3", "2/3", 0.5469], ["Ge", "2a", 0, 0, 0]], "relaxed_in": "r²SCAN", "starting_structure": "a calculated one from the Alexandria database"}, "ground_state": {"method": "r²SCAN", "program": "dft", "energy_above_hull_meV_per_atom": 82, "band_gap_eV": 0.0, "magnetic_order": "none"}, "run_times": {"this_property": ["HSE06 single point with band energies (8 atoms, 147 k-points, bands at 8 k-points): 33 s on 16 vCPUs (AMD EPYC)."]}}